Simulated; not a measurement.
{"film": "amorphous In–Ga–Zn oxide (In:Ga:Zn = 1:2:1)", "defect": "an oxygen vacancy", "method": "Plane-wave PAW DFT in VASP 6.6.1, with the potentials In_d, Ga_d_GW, Zn, O and H, at 450 eV, in a periodic amorphous cell of about 72 metal atoms, made self-consistent at the one k-point (¼, ¼, ¼). Each run begins with a rough one in PBEsol, which in a charged cell gives a BRMIX warning, as it starts from neutral atoms. Every run is a single point at a structure that r²SCAN relaxed in our DFT code, in a cell that a learned potential had quenched. A defect's structure is a minimum from a search about one site. It needn't be the lowest there, nor its charge the stable one. The cell has one defect for about 100 O, and a uniform background cancels any charge. Its O are matched to the perfect film's by the least movement, which also names any vacant site, and a distance from the defect is from the nearest of that site and its H. r²SCAN and LAK are meta-GGAs, and HSE06 is a screened hybrid. A shift is a core electron's binding energy, as XPS sees it, less its element's mean in the perfect cell. An initial-state shift has no hole, and is that of the depth of r²SCAN's 1s level, for the metals too. A shift with the hole comes from the cost in total energy of taking an electron from one atom's O 1s, In 3d, Ga 2p or Zn 2p shell and out of the cell, while the valence electrons relax, without spin, and the atoms and the other core electrons are held. That cost less the 1s level's depth is set against its mean over eight O, or two atoms of that metal, drawn at random from the perfect cell, and the difference is added to the initial-state shift. A defect's cell is aligned with the perfect one on the levels of the half of the atoms that lie furthest from the defect. The atoms described are any hydroxyl's O, the nearest metal to any H on metal and, where electrons are trapped, the nearby metal or pair of metals whose spheres gain most s electrons in r²SCAN. Beside an H, those must also match the metals that hold the electrons in our DFT code. If that leaves no O or no metal, the most changed one is added, which is that within 4 Å whose 1s level the defect moves most, up or down. In, Ga and Zn count as bonded to O within 2.65, 2.35 and 2.5 Å, and to H within 2.45, 2.2 and 2.25, and H to O within 1.3.", "film's_making": "The film is modelled by 8 cubic, periodic and stoichiometric cells of 171 atoms, with no surface and no hydrogen of their own. A learned potential cooled each from a melt, at 10 K/ps from 1,900 to 700 K, at no pressure. r²SCAN relaxed the cells to zero pressure, though a cube keeps a shear stress of about 1 GPa, and aged them: it put a vacancy (neutral, and +2) or a proton at each O, or a hydride beside each metal atom, relaxed, undid that and relaxed again, and kept any form that was over 0.04 eV lower with no O–O or metal–metal bond. A wider search can still find lower ones. A sputtered or ALD film isn't made so, and its structure may differ.", "known_errors": "An initial-state shift can have the wrong sign beside a defect: in our first 450 or so defects, r²SCAN's hole added 0.4 to 1.0 eV at a hydroxyl, and took 0.3 to 1.0 eV from a metal with trapped electrons, 0.2 ± 0.1 from a hydride's metal and 0.1 ± 0.2 from an O beside a vacancy. Beside a charged defect that was alone, with no free carriers, the shifts would be roughly 0.2 eV higher for each positive charge and lower for each negative one, which can be 100% of them, and that isn't added. The few drawn atoms leave the zero of the shifts with a hole unsure by about 0.04 eV, or 8% of a shift of 0.5 eV. In five defects' cells, a cutoff of 600 eV or four k-points moved r²SCAN's shifts by at most 0.01 eV, or 2% of their mean size. Between gases, such shifts were within about 5% of those of PySCF with all electrons, though each metal had only two or three gases. No larger cell was tried, and no second code has repeated a film.", "lab_check": "Against hydroxyls' measured O 1s shifts in eight crystalline hydroxides and oxyhydroxides, r²SCAN's were 14% (0.16 eV) off on average, mostly too small, which passes our bar of 25%. LAK's and HSE06's were 12% off. In amorphous InGaZnO₄, ZnGa₂O₄ and ZnAl₂O₄, seven separations of O 1s from a metal's line, less the same in that metal's own oxide, were 92% (0.23 eV) off in r²SCAN, which misses that bar, though the sources themselves scatter by 0.1 to 0.3 eV. The shifts of metal–metal bonds in GaSe and InSe had the right sign and were 33% too small, but are too few for a test. No shift at a vacancy or a hydride was checked.", "series": "XPS shifts: oxygen vacancies in amorphous In–Ga–Zn oxide (In:Ga:Zn = 1:2:1)", "cell": {"name": "cell 3, site 106", "atoms_with_no_defect": "In18 Ga36 Zn18 O99", "side_Å": 12.83, "film's_density_g/cm³": 5.66}, "charge": "0", "metals_about_the_vacant_site_in_the_perfect_film": "InGa2Zn", "atoms_within_4_Å_of_the_defect_or_described_below,_by_their_numbers_in_this_cell,_xyz_in_Å": "the vacant site: 0.00 0.00 0.00; Ga 22: 1.63 -0.24 -0.03; In 2: -0.71 -0.29 -1.49; O 122: -1.99 1.34 -0.53; Ga 25: -0.77 2.29 0.59; Zn 68: -0.99 -2.03 1.23; O 133: -0.32 1.51 2.17; O 110: 0.83 -1.77 1.93; O 125: 2.26 0.84 1.38; O 155: -1.85 -2.06 -0.68; O 103: -2.17 -0.75 2.12; O 106: 2.69 0.18 -1.68; O 138: 0.29 3.15 -0.61; O 72: 0.27 -1.84 -2.68; O 120: 0.21 0.95 -3.12; O 73: 2.88 -1.68 0.17; In 15: -3.65 0.57 0.70; Ga 48: -1.71 0.83 3.26; O 107: 0.71 -3.87 0.01; In 9: 1.51 2.05 3.00; O 115: -2.14 -0.44 -3.30; In 12: 1.65 -0.51 -3.56", "atoms": [{"line": "O 1s of atom 133", "is": "the most changed O within 4 Å", "neighbours_(and_how_many_O_each_metal_has)": "Ga at 1.82 Å (4 O), Ga at 1.89 Å (5 O), In at 2.09 Å (5 O)", "from_the_defect_Å": 2.66, "in_the_perfect_film": "Ga at 1.84 Å (5 O), Ga at 1.87 Å (5 O), In at 2.08 Å (5 O)", "moved_from_there_Å": 0.14, "initial-state_shift_in_r²SCAN_eV": 0.08, "of_which_the_change_from_the_perfect_film_eV": 0.27, "shift_with_the_hole_eV": {"r²SCAN": 0.22, "LAK": 0.23, "HSE06": 0.23}}, {"line": "Ga 2p of atom 22", "is": "a metal with a share of the trapped electrons", "neighbours": "O at 1.89, 1.91 and 2.00 Å; nearest metal In at 2.76 Å", "from_the_defect_Å": 1.65, "in_the_perfect_film": "O at 1.84, 1.84, 1.86 and 1.90 Å; nearest metal Ga at 2.97 Å", "moved_from_there_Å": 0.23, "s_electrons_gained_in_r²SCAN": 0.1, "initial-state_shift_in_r²SCAN_eV": -0.2, "of_which_the_change_from_the_perfect_film_eV": 0.07, "shift_with_the_hole_eV": {"r²SCAN": -0.78, "LAK": -0.81, "HSE06": -0.83}}, {"line": "In 3d of atom 2", "is": "a metal with a share of the trapped electrons", "neighbours": "O at 2.19, 2.25, 2.25, 2.28 and 2.31 Å; nearest metal Ga at 2.76 Å", "from_the_defect_Å": 1.67, "in_the_perfect_film": "O at 2.10, 2.14, 2.17, 2.19, 2.19 and 2.22 Å; nearest metal Zn at 3.06 Å", "moved_from_there_Å": 0.47, "s_electrons_gained_in_r²SCAN": 0.08, "initial-state_shift_in_r²SCAN_eV": 0.09, "of_which_the_change_from_the_perfect_film_eV": 0.34, "shift_with_the_hole_eV": {"r²SCAN": -0.35, "LAK": -0.36, "HSE06": -0.43}}], "other_atoms_within_4_Å": {"columns": "the atom (and its neighbours), its distance from the defect in Å, its initial-state shift in r²SCAN, and the change in that from the perfect film, in eV", "rows": ["O 122 (In3Ga) 2.46 0.90 0.14", "Ga 25 (4 O, was 5 O) 2.49 0.14 0.03", "Zn 68 (4 O, was 5 O) 2.57 0.39 0.11", "O 110 (Ga2Zn) 2.75 -0.05 0.12", "O 125 (InGa2) 2.78 -0.41 -0.05", "O 155 (In2GaZn) 2.85 0.29 0.06", "O 103 (InGa2Zn) 3.13 0.27 0.04", "O 106 (In2Ga) 3.17 -0.39 -0.06", "O 138 (In2Ga) 3.22 -0.32 0.05", "O 72 (In3Zn) 3.26 -0.50 -0.16", "O 120 (In4) 3.27 0.00 0.03", "O 73 (Ga3) 3.34 -0.24 -0.26", "In 15 (6 O) 3.76 0.32 0.03", "Ga 48 (5 O) 3.77 -0.06 0.09", "O 107 (In2Ga2) 3.93 -0.09 -0.04", "In 9 (5 O) 3.94 0.04 0.10", "O 115 (In2Zn2) 3.96 -0.27 -0.16", "In 12 (5 O) 3.96 -0.01 -0.04"]}, "initial-state_shifts_in_r²SCAN_of_the_cell's_98_O": {"mean_change_from_the_perfect_film_of_the_13_within_4_Å_eV": 0.0, "greatest_eV": {"here": 0.9, "at_the_same_sites_in_the_perfect_film": 0.86}, "number_over_+0.8_eV": {"here": 2, "at_the_same_sites_in_the_perfect_film": 1}}, "mean_seconds_for_one_hole_on_16_vCPUs,_with_the_last_two_starting_from_r²SCAN's_orbitals": {"the start in PBEsol": 262, "r²SCAN": 515, "LAK": 698, "HSE06": 3911}, "run_times": ["r²SCAN ground state, with core levels and field gradients, in VASP, 2 runs (170 to 171 atoms): 579 to 829 s each on 16 vCPUs (Intel Xeon).", "single points with a core hole in r²SCAN, then LAK, then HSE06, in VASP, 3 runs (170 atoms): 3,540 to 8,775 s each on 16 vCPUs (AMD EPYC).", "LAK ground state, with core levels and field gradients, in VASP (170 atoms): 759 s on 16 vCPUs (AMD EPYC).", "HSE06 ground state, with core levels and field gradients, in VASP (170 atoms): 3,244 s on 16 vCPUs (AMD EPYC)."]}